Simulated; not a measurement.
{"formula": "Ba2CuN2", "space_group": "I4/mmm", "property": "Bader charges", "method": {"name": "r²SCAN, with Bader's analysis of the density", "program": "our DFT code", "known_error": "In our tests on over 100 crystals, our DFT code's and VASP's mean charges of an element differed by 0.01 e in the median, and by about 0.3 e at most, in perchlorates, where our DFT code's match a calculation with all the electrons."}, "notes": ["A Bader charge is not an oxidation state: in a salt it's usually smaller, and in an alloy it also counts how the atoms share the space.", "Our own script averages the atoms' charges, and gives any maximum of the density on a bond between two like atoms of a non-metal or metalloid to those atoms.", "Electrons between the atoms, as in an electride, count as an atom's unless the density has a maximum there.", "The remaining notes are on the crystal's structure and ground state.", "r²SCAN can give a metal moments that are too large, or that the real one lacks, and can choose the wrong order."], "caution": "The crystal's structure or ground state is in some doubt; see the notes after the results.", "values": {"mean_charges_e": {"Ba": 1.37, "Cu": 0.27, "N": -1.51}, "mean_basin_volumes_Å3": {"Ba": 26.1, "Cu": 20.0, "N": 17.7}}, "structure": {"cell": {"a": 4.075, "c": 12.948}, "sites": [["Ba", "4e", 0, 0, 0.3501], ["Cu", "2a", 0, 0, 0], ["N", "4e", 0, 0, 0.1381]], "relaxed_in": "r²SCAN", "starting_structure": "a calculated one from the Alexandria database"}, "ground_state": {"method": "r²SCAN", "program": "our DFT code", "energy_above_hull_meV_per_atom": 80, "magnetic_order": "ferromagnetic", "kind_of_order_is_decided_in_this_method": false}, "notes_on_the_results": {"notes": ["The remaining notes are on the crystal's structure and ground state.", "The magnetic order is undecided, since the lowest states are too close to rank with confidence."]}, "run_times": {"this_property": ["Our DFT code, r²SCAN single point with Bader charges (5 atoms, 1,152 k-points, spin-polarised): 40 s on 4 vCPUs (AMD EPYC)."]}}